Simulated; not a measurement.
{"formula": "La8NiAl2", "space_group": "C2/m", "property": "orbital make-up of the electronic states", "method": {"name": "r²SCAN, with Löwdin's projections of the states", "program": "our DFT code", "known_error": "In our tests on 61 crystals, our DFT code and VASP agreed within 0.05 eV on a centre and 1 point on a share nine times in ten, but another choice of orbitals often changes a share by 10 to 60% of itself, and typically moves a centre by 0.1 eV, or by 0.3 for an early metal's d and 0.7 for a metal's p."}, "notes": ["Our DFT code projects the states on free atoms' orbitals, made orthogonal by Löwdin's method, and our own script averages over energy, so counts and shares are approximate.", "A shell's centre is the mean energy of the middle 80% of its filled states, over all its element's atoms, and its marks are the means around their 10% and 90% points. Its count includes its share of the bonds, so a formally empty shell has one too.", "Energies are from the Fermi level, and states are counted down to −12 eV, or −17 for La 5d and Al 3p. A shell may have gaps between its marks, so its centre is a mean and needn't be a level. Weight in a distant band can pull a mark far out, and the centre too.", "Densities of states are of both spins, and are converged to about 5%, except beside narrow peaks and in dips. Those at the Fermi level are averaged over about 0.1 eV, so beside a steep edge they take in its tail.", "The rest of the states lies in shells that aren't named, such as most elements' outer s, or in no orbital, as between the atoms. Most metals' empty p shells aren't projected on, so their neighbours' counts and shares take in part of that weight.", "The d shell of La is wide enough to take in part of the neighbours' states, so its weight in the filled states and at the Fermi level can be too high.", "The f shell of La is empty in the free atom, so its count is mixed in from other states, and its weight in the filled states and at the Fermi level depends much on the projection."], "values": {"filled_shells": {"La 5d": {"electrons_per_atom": 2.3, "centre_eV": -1.32, "lower_mark_eV": -3.5, "upper_mark_eV": -0.3}, "La 4f": {"electrons_per_atom": 0.2, "centre_eV": -0.97, "lower_mark_eV": -2.5, "upper_mark_eV": -0.1}, "Ni 3d": {"electrons_per_atom": 8.8, "centre_eV": -2.14, "lower_mark_eV": -2.5, "upper_mark_eV": -1.3}, "Al 3p": {"electrons_per_atom": 2.1, "centre_eV": -1.33, "lower_mark_eV": -2.1, "upper_mark_eV": -0.5}}, "states_at_the_fermi_level_per_eV_per_atom": 0.96, "mean_states_per_eV_per_atom_in_ranges_from_the_fermi_level": {"−1.5 to 0 eV": 1.07, "−0.3 to 0 eV": 0.92, "0 to 0.3 eV": 0.76, "0 to 1.5 eV": 1.29}, "shares_at_the_fermi_level_percent": {"La 5d": 71, "La 4f": 9, "Al 3p": 6, "Ni 3d": 4, "the rest": 10}, "states_at_the_fermi_level_per_eV_per_atom_of_its_element": {"La 5d": 0.94, "La 4f": 0.12, "Ni 3d": 0.39, "Al 3p": 0.29}}, "structure": {"cell": {"a": 18.906, "b": 5.447, "c": 6.852, "beta": 110.64}, "sites": [["La", "4i", 0.0903, 0, 0.4023], ["La", "4i", 0.1514, 0, 0.9307], ["La", "4i", 0.2855, 0, 0.7476], ["La", "4i", 0.4937, 0, 0.2141], ["Ni", "2a", 0, 0, 0], ["Al", "4i", 0.3268, 0, 0.3109]], "relaxed_in": "r²SCAN", "starting_structure": "a calculated one from the Alexandria database"}, "ground_state": {"method": "r²SCAN", "program": "our DFT code", "energy_above_hull_meV_per_atom": 20, "magnetic_order": "none"}, "notes_on_the_results": {"notes": ["Within 1.5 eV of the Fermi level the density of states, per eV and atom and averaged over about 0.1 eV, is highest (2.05) at the upper end of that range. Within 1.5 eV of the Fermi level it is lowest (0.70) at +0.20 eV."]}, "run_times": {"this_property": ["Our DFT code, r²SCAN single point with density of states (11 atoms, 294 k-points, 1,690-point k-mesh for the density of states): 89 s on 16 vCPUs (AMD EPYC)."]}}